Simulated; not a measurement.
{"material": "amorphous SiO₂/largely crystalline HfO₂ with an oxide layer of 75% Ba and 25% Sr", "family": "dipole layers between amorphous silica and largely crystalline hafnia", "design": {"dopant": "Sr", "codopant": "Ba", "share": 75}, "added_cations_1e14_per_cm2": {"Ba": 5.44, "Sr": 1.81}, "method": "Learned potentials made this structure. NEP89 quenched the two films, and PET-MAD relaxed them, and then, with every mass set to 25 u, melted the middle of the stack at 5000 K, held it at 3200 K for 4.5 ps, cooled it to 1400 K in 9 ps and then to 100 K, and relaxed it. r²SCAN at 500 eV (PAW, Γ point, dipole correction) then relaxed it for up to 12 steps, towards 0.12 eV/Å. Atoms tagged 0 stayed where the potentials put them, and those tagged 2 moved as one body. The undoped stacks' and crystalline oxides' values were calculated beforehand in the DFT code, with the same PAW files. A threshold shift is the vacuum step of a blank, which is the same stack with a layer of HfO₂, less this stack's.", "check_against_measurements": "This method missed its check: for six elements, differences between mean shifts were 0.32 V off, where 0.25 was allowed and predicting no change gives 0.44. That supports a large change's direction, and not its size. The other quantities are unchecked. No measured shift was compared for Ba. Measured with Sr alone, in other stacks: the most negative of five caps of unknown dose (Kirsch et al., Applied Physics Letters, 2008), whose shifts were 0.25 to 0.6 V in size (Sivasubramani et al., VLSI Symposium 2007).", "limits": "There is no silicon channel, gate metal or fixed charge, and the layer was put at the interface by hand. The potentials have no explicit long-range electrostatics. PET-MAD's energies favour large dipoles more than r²SCAN's do, so it probably exaggerates differences between layers. The slab's free faces can set its gap. The melt's height is fixed by an assumed volume for each oxide, which the added thickness mostly repeats.", "note": "This is one small glass. Its step scatters from glass to glass by 0.6 to 1.2 V, depending on the layer, so only the mean of many is a prediction. A state's shares are as the DFT code divides it among the atoms, and another division would give other shares.", "zero_of_the_shifts": "The blank only adds HfO₂ to HfO₂, which should shift nothing, yet its vacuum step lies 0.26 ± 0.05 V from that of the stack with no layer, for an unknown cause. So the zero of these shifts is unsure by about that much, and those from the blank were mostly more negative than the measured ones.", "threshold_shift_of_all_cells_V": {"mean": -1.369, "standard_error": 0.078, "cells": 128, "mean_from_the_stack_with_no_layer": -1.104}, "r2SCAN": {"vacuum_step_hafnia_less_silica_eV": 0.764, "slab_gap_eV": 2.883, "highest_filled_state_shares": {"O": 0.93, "Si": 0.0, "Hf": 0.05, "Ba": 0.02, "Sr": 0.0}, "lowest_empty_state_shares": {"O": 0.59, "Si": 0.14, "Hf": 0.01, "Ba": 0.21, "Sr": 0.05}, "threshold_shift_V": -2.16, "largest_force_left_eV_per_angstrom": 0.107, "dopants": {"Ba": {"effective_coordination_number": 4.28, "oxygen_bond_angstrom": 2.626, "share_of_its_oxygens_on_Si": 0.61, "share_of_its_oxygens_on_Hf": 0.48}, "Sr": {"effective_coordination_number": 5.4, "oxygen_bond_angstrom": 2.525, "share_of_its_oxygens_on_Si": 0.45, "share_of_its_oxygens_on_Hf": 0.64}}, "Si_O_Si_bridges": 43, "oxygens_on_one_Si": 10, "O_O_bonds": 0}, "structure_from_the_learned_potentials": {"cell_angstrom": [10.5, 10.5, 29.0], "elements": "O O Si O Si O O O O O Si Si O O O O O O O Si O O Si O O O O O Si O O O O Si O Si O Si O O Si O O O Si O O O Si O Si Si Si Si Si O O O O O O O O O Si Si Si Si O Si O Si O O O Hf O O O O O O O Hf Hf O O O O O Hf Hf O O O O O O Hf Hf O O Hf O Hf O O Hf Hf O Hf Hf O O Hf O Hf O O Hf O O O O O O Hf O Hf O O Hf O O O Hf O Hf Hf O O Hf Hf O Ba O Sr O O Ba Ba Ba O Ba O Sr O O Ba O", "tags": "1110110010000111110001001100101010111010100110110100000000110000011111112122121211122221112122111121111112211221122212222121222211221112112221121111111111111111", "positions_angstrom": [[0.385, 5.86, 11.871], [10.35, 4.67, 9.454], [1.436, 0.817, 9.163], [2.556, 7.418, 8.513], [9.194, 1.517, 15.455], [6.806, 2.235, 12.816], [2.048, 0.667, 7.686], [3.734, 3.728, 5.753], [1.393, 9.694, 9.653], [0.396, 8.59, 7.469], [4.088, 7.032, 8.163], [5.14, 9.681, 6.634], [4.251, 5.845, 7.076], [9.181, 8.1, 18.22], [6.323, 0.002, 11.935], [8.328, 4.232, 12.216], [0.251, 7.356, 9.782], [1.506, 8.154, 12.833], [7.866, 5.01, 7.364], [4.957, 4.532, 6.437], [5.914, 10.472, 7.836], [8.366, 10.399, 8.897], [1.022, 4.642, 8.327], [4.654, 8.32, 7.373], [8.057, 1.654, 10.659], [6.413, 8.888, 10.018], [7.579, 8.41, 7.665], [7.849, 2.363, 8.103], [7.748, 3.424, 13.475], [9.134, 9.117, 5.592], [8.996, 2.8, 14.361], [1.551, 3.405, 7.415], [7.14, 4.19, 9.757], [1.189, 8.236, 8.817], [8.033, 8.514, 12.26], [10.122, 5.988, 10.451], [5.352, 8.266, 12.484], [7.139, 3.821, 8.183], [2.908, 6.446, 11.443], [9.204, 5.132, 5.221], [1.699, 6.543, 12.608], [6.347, 9.361, 5.559], [3.873, 10.435, 5.961], [2.335, 5.006, 9.207], [6.607, 8.877, 11.703], [7.524, 7.031, 5.478], [6.117, 5.582, 11.817], [10.391, 1.444, 9.263], [2.306, 0.413, 6.103], [2.524, 1.562, 10.148], [7.704, 5.474, 5.815], [7.001, 9.549, 8.659], [0.225, 5.644, 5.608], [2.143, 3.384, 5.873], [7.676, 8.526, 6.039], [5.615, 3.677, 7.654], [6.231, 4.824, 5.409], [2.024, 1.841, 5.37], [4.578, 6.317, 9.543], [9.457, 0.105, 14.68], [0.423, 7.21, 5.152], [0.58, 5.734, 7.202], [1.295, 9.807, 5.437], [1.266, 4.502, 5.044], [0.193, 8.676, 5.877], [3.446, 5.386, 10.336], [7.416, 5.102, 11.103], [8.708, 1.444, 9.17], [8.545, 6.19, 10.595], [6.599, 1.487, 11.395], [5.27, 1.899, 10.543], [3.752, 2.302, 11.118], [9.1, 6.981, 22.122], [0.345, 3.105, 20.024], [7.35, 9.733, 23.895], [5.603, 8.444, 23.515], [1.999, 0.335, 18.292], [2.105, 4.461, 21.932], [3.781, 8.319, 19.853], [3.854, 2.051, 23.954], [0.355, 8.339, 20.175], [3.661, 1.328, 16.334], [9.016, 2.864, 18.267], [9.107, 3.202, 23.52], [0.352, 0.617, 22.421], [5.608, 4.452, 21.935], [0.356, 2.051, 23.948], [7.344, 8.376, 19.976], [2.2, 5.723, 13.866], [7.307, 3.057, 20.045], [9.101, 8.445, 23.514], [9.097, 9.488, 19.828], [3.848, 9.735, 23.889], [7.352, 7.293, 23.942], [5.689, 2.807, 18.059], [2.063, 2.848, 18.177], [3.874, 3.041, 19.891], [1.88, 8.14, 18.075], [7.352, 5.862, 22.415], [7.347, 1.574, 18.583], [7.371, 0.383, 20.272], [7.415, 6.74, 16.506], [5.538, 9.42, 19.762], [9.063, 0.284, 18.272], [2.101, 9.458, 19.786], [3.849, 7.295, 23.941], [3.852, 4.49, 23.887], [2.132, 4.192, 19.799], [0.29, 1.696, 18.537], [0.348, 9.736, 23.886], [3.851, 5.864, 22.415], [7.339, 6.866, 18.531], [7.399, 5.601, 20.267], [7.356, 2.049, 23.956], [3.853, 0.617, 22.427], [0.354, 4.492, 23.883], [3.932, 6.773, 18.288], [5.606, 9.703, 21.937], [2.103, 6.983, 22.117], [5.607, 3.199, 23.522], [2.105, 1.731, 22.133], [0.303, 0.399, 20.241], [5.602, 6.977, 22.125], [9.181, 5.544, 18.309], [2.1, 9.707, 21.931], [9.105, 4.456, 21.932], [2.105, 3.203, 23.518], [5.605, 1.728, 22.14], [3.882, 1.584, 18.348], [5.612, 8.052, 18.164], [9.103, 1.731, 22.136], [7.354, 0.614, 22.428], [0.331, 5.617, 20.332], [1.921, 5.566, 18.314], [3.75, 6.336, 16.412], [2.101, 8.447, 23.511], [3.842, 5.57, 20.174], [5.58, 4.165, 19.799], [0.351, 5.866, 22.41], [7.357, 4.489, 23.89], [9.096, 9.706, 21.935], [9.081, 4.216, 19.853], [0.325, 6.913, 18.76], [0.353, 7.296, 23.937], [2.002, 4.425, 16.01], [7.712, 1.512, 16.222], [7.627, 4.342, 16.635], [0.047, 1.772, 16.356], [6.665, 4.064, 14.486], [5.087, 6.235, 14.031], [7.739, 9.157, 16.169], [1.826, 9.971, 16.015], [5.679, 0.267, 18.244], [3.435, 9.431, 11.598], [5.704, 5.493, 18.31], [5.235, 1.888, 14.725], [3.848, 0.345, 20.173], [3.728, 3.927, 11.003], [9.999, 9.755, 12.27], [3.618, 1.654, 12.572]]}, "structure_after_r2SCAN": {"cell_angstrom": [10.5, 10.5, 29.0], "elements": "O O Si O Si O O O O O Si Si O O O O O O O Si O O Si O O O O O Si O O O O Si O Si O Si O O Si O O O Si O O O Si O Si Si Si Si Si O O O O O O O O O Si Si Si Si O Si O Si O O O Hf O O O O O O O Hf Hf O O O O O Hf Hf O O O O O O Hf Hf O O Hf O Hf O O Hf Hf O Hf Hf O O Hf O Hf O O Hf O O O O O O Hf O Hf O O Hf O O O Hf O Hf Hf O O Hf Hf O Ba O Sr O O Ba Ba Ba O Ba O Sr O O Ba O", "tags": "1110110010000111110001001100101010111010100110110100000000110000011111112122121211122221112122111121111112211221122212222121222211221112112221121111111111111111", "positions_angstrom": [[0.29, 5.86, 11.785], [10.316, 4.65, 9.408], [1.44, 0.816, 9.155], [2.556, 7.418, 8.513], [8.97, 1.593, 15.168], [6.664, 2.29, 12.722], [2.048, 0.667, 7.686], [3.734, 3.728, 5.753], [1.365, 9.698, 9.632], [0.396, 8.59, 7.469], [4.088, 7.032, 8.163], [5.14, 9.681, 6.634], [4.251, 5.845, 7.076], [8.824, 8.157, 17.844], [6.897, -0.027, 11.818], [8.131, 4.394, 12.136], [0.22, 7.354, 9.73], [1.419, 8.172, 12.668], [7.866, 5.01, 7.364], [4.957, 4.532, 6.437], [5.914, 10.472, 7.836], [8.334, 10.429, 8.975], [1.022, 4.642, 8.327], [4.654, 8.32, 7.373], [8.139, 1.85, 10.633], [6.401, 8.852, 10.005], [7.579, 8.41, 7.665], [7.849, 2.363, 8.103], [7.527, 3.546, 13.348], [9.134, 9.117, 5.592], [8.796, 2.983, 14.231], [1.551, 3.405, 7.415], [7.035, 4.24, 9.73], [1.189, 8.236, 8.817], [7.969, 8.222, 12.321], [10.048, 5.989, 10.368], [5.322, 8.582, 12.573], [7.139, 3.821, 8.183], [2.866, 6.423, 11.37], [9.204, 5.132, 5.221], [1.617, 6.553, 12.494], [6.347, 9.361, 5.559], [3.873, 10.435, 5.961], [2.33, 4.973, 9.212], [6.646, 8.833, 11.707], [7.524, 7.031, 5.478], [6.011, 5.886, 11.646], [10.405, 1.443, 9.212], [2.306, 0.413, 6.103], [2.545, 1.543, 10.107], [7.704, 5.474, 5.815], [7.001, 9.549, 8.659], [0.225, 5.644, 5.608], [2.143, 3.384, 5.873], [7.676, 8.526, 6.039], [5.615, 3.677, 7.654], [6.231, 4.824, 5.409], [2.024, 1.841, 5.37], [4.577, 6.293, 9.507], [9.315, 0.249, 14.3], [0.423, 7.21, 5.152], [0.58, 5.734, 7.202], [1.295, 9.807, 5.437], [1.266, 4.502, 5.044], [0.193, 8.676, 5.877], [3.476, 5.351, 10.32], [7.29, 5.269, 11.002], [8.73, 1.484, 9.176], [8.478, 6.243, 10.402], [6.698, 1.479, 11.344], [5.306, 1.703, 10.499], [3.814, 2.243, 11.065], [8.722, 7.05, 21.775], [-0.036, 3.163, 19.727], [6.973, 9.802, 23.549], [5.225, 8.513, 23.169], [1.652, 0.364, 17.967], [1.727, 4.53, 21.585], [3.426, 8.388, 19.586], [3.476, 2.12, 23.608], [-0.015, 8.384, 19.806], [3.234, 1.491, 16.025], [8.67, 2.91, 17.939], [8.729, 3.271, 23.173], [-0.026, 0.686, 22.075], [5.23, 4.521, 21.588], [-0.022, 2.12, 23.602], [6.978, 8.443, 19.625], [2.092, 5.722, 13.732], [6.937, 3.117, 19.681], [8.723, 8.514, 23.168], [8.735, 9.531, 19.483], [3.47, 9.804, 23.543], [6.974, 7.362, 23.596], [5.376, 2.864, 17.608], [1.692, 2.866, 17.925], [3.552, 3.113, 19.524], [1.59, 8.145, 17.763], [6.974, 5.931, 22.069], [6.992, 1.614, 18.25], [6.99, 0.441, 19.92], [7.002, 6.814, 16.131], [5.168, 9.496, 19.43], [8.707, 0.332, 17.936], [1.742, 9.492, 19.465], [3.472, 7.364, 23.595], [3.474, 4.559, 23.541], [1.757, 4.25, 19.478], [-0.069, 1.74, 18.266], [-0.03, 9.805, 23.54], [3.473, 5.933, 22.069], [6.931, 6.958, 18.196], [7.032, 5.674, 19.918], [6.978, 2.118, 23.61], [3.475, 0.686, 22.081], [-0.024, 4.56, 23.536], [3.51, 6.846, 18.001], [5.228, 9.772, 21.59], [1.725, 7.052, 21.771], [5.229, 3.268, 23.176], [1.727, 1.8, 21.787], [-0.065, 0.439, 19.906], [5.224, 7.046, 21.779], [8.812, 5.614, 17.968], [1.722, 9.776, 21.585], [8.727, 4.525, 21.586], [1.727, 3.272, 23.171], [5.228, 1.797, 21.794], [3.503, 1.64, 18.06], [5.206, 8.12, 17.849], [8.725, 1.8, 21.789], [6.976, 0.683, 22.082], [-0.042, 5.678, 19.978], [1.525, 5.572, 17.958], [3.446, 6.336, 16.15], [1.723, 8.516, 23.164], [3.459, 5.63, 19.821], [5.239, 4.244, 19.462], [-0.026, 5.935, 22.063], [6.979, 4.558, 23.544], [8.718, 9.775, 21.589], [8.72, 4.282, 19.523], [-0.037, 6.951, 18.405], [-0.025, 7.364, 23.591], [1.747, 4.277, 15.717], [7.461, 1.483, 15.851], [7.316, 4.418, 16.422], [-0.206, 1.809, 16.094], [6.388, 4.161, 14.292], [4.975, 6.383, 14.084], [7.619, 9.134, 15.695], [1.499, 10.135, 15.667], [5.293, 0.341, 17.89], [3.352, 9.462, 11.559], [5.37, 5.554, 17.978], [5.131, 1.959, 14.815], [3.478, 0.414, 19.836], [3.831, 3.868, 10.913], [9.794, 9.696, 12.013], [3.626, 1.588, 12.501]]}, "run_times": ["melt and quench of 2 cells with the learned potential PET-MAD, 64 runs (160 atoms): 3,698 to 8,943 s each on 4 vCPUs (AMD EPYC, Intel Xeon).", "r²SCAN relaxation, 128 runs (160 atoms): 133 to 767 s each on 16 vCPUs (AMD EPYC, Intel Xeon).", "HSE06 single point, 4 runs (160 atoms): 456 to 1,087 s each on 16 vCPUs (AMD EPYC, Intel Xeon)."]}